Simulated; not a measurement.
{"formula": "GaAl4P5", "space_group": "Imm2", "property": "surface energy and band edges", "of": {"face": "(1 0 0)", "termination": "GaAl4P5, with GaAl4P5 at 1.94 Å beneath it as cut"}, "method": {"name": "r²SCAN on a slab, with HSE06 for the band edges that are marked so", "program": "dft", "known_error": "In our tests on ten faces, ionisation energies were on average 0.4 eV off in HSE06 and 0.8 in r²SCAN, and up to 1.1 and 1.7 too low (MgO), and seven faces' affinities 0.3 and 0.4 eV off on average, and up to 0.9 and 1.2; the surface energy is untested."}, "notes": ["The band edges are the crystal's own, and leave out the face's states in the gap.", "The cut breaks 7.6 Al–P (2.37 Å) and 1.9 Ga–P (2.37 Å) bonds per nm², for the two new faces together.", "The slab is bare and stoichiometric. A learned potential (PET-OMat) chose its cut and starting positions, from which r²SCAN relaxed it, with its middle held. A reconstruction may have been missed.", "The remaining notes are on the crystal's structure and ground state.", "The gap in r²SCAN is typically 20 to 30% too narrow, by our tests."], "values": {"surface_energy_J_per_m2": 1.02, "ionisation_energy_eV": 5.87, "electron_affinity_eV": 3.96, "ionisation_energy_hse06_eV": 6.11, "electron_affinity_hse06_eV": 3.85, "gap_at_face_eV": 1.48, "empty_surface_states_below_conduction_bottom_eV": 0.43, "tensile_surface_stress_averaged_over_directions_N_per_m": 0.6, "outer_atoms_move_out_from_slab_middle_A": {"Ga": -0.45, "P": 0.17, "Al": -0.43}}, "structure": {"cell": {"a": 3.873, "b": 19.354, "c": 5.471}, "sites": [["Ga", "2a", 0, 0, 0], ["Al", "4d", 0, 0.1998, 0.0002], ["Al", "4d", 0, 0.4002, 0], ["P", "2b", 0, 0.5, 0.7497], ["P", "4d", 0, 0.0999, 0.7497], ["P", "4d", 0, 0.3, 0.7502]], "relaxed_in": "r²SCAN", "starting_structure": "a guess, made by putting other elements into another crystal's structure, and relaxing or resizing it with learned potentials", "slab": {"atoms": 90, "thickness_A": 17.4, "surface_cell": {"a": 5.47, "b": 19.35, "gamma": 90.0}}}, "ground_state": {"method": "r²SCAN", "program": "dft", "energy_above_hull_meV_per_atom": 2, "magnetic_order": "none"}, "run_times": {"this_property": ["The learned potential PET-OMat, first guess at the structure, which DFT may not use (10 atoms): 8 s on 4 vCPUs (AMD EPYC).", "The learned potential PET-OMat, screening and relaxations of candidate slabs, 3 runs (at most 128 atoms): from 28 s (1 face) to 3.7 min (14 faces) on 16 vCPUs, summing to 4.7 min.", "r²SCAN single point, 8 runs (cell with vacuum): from 15 s (30 atoms, 24 k-points) to 46 s (90 atoms, 8 k-points) on 16 vCPUs (AMD EPYC), summing to 3.5 min.", "r²SCAN single point, 9 runs: from 11 s (10 atoms, 104 k-points) to 38 s (60 atoms, 3 k-points, cell with vacuum) on 4 vCPUs (AMD EPYC), summing to 3.0 min.", "r²SCAN relaxation in a fixed cell, 8 runs (cell with vacuum): from 9 s (20 atoms, 15 k-points, 4 steps) to 35 s (90 atoms, 4 k-points, 4 steps) on 16 vCPUs (AMD EPYC), summing to 2.6 min.", "r²SCAN single point with band energies, 4 runs (cell with vacuum): from 36 s (30 atoms, 24 k-points, bands at 33 k-points) to 98 s (90 atoms, 8 k-points, bands at 13 k-points) on 16 vCPUs (AMD EPYC), summing to 4.5 min.", "r²SCAN single point with band energies, 2 runs (10 atoms, bands at 1 k-point): 8 s (64 k-points) and 8 s (48 k-points) on 4 vCPUs (AMD EPYC).", "HSE06 single point with band energies (10 atoms, 64 k-points, bands at 2 k-points): 19 s on 16 vCPUs (AMD EPYC).", "HSE06 single point, 4 runs (cell with vacuum): from 91 s (20 atoms, 12 k-points) to 9.4 min (60 atoms, 4 k-points) on 16 vCPUs (AMD EPYC), summing to 20 min.", "Together these used 9.6 vCPU-hours.", "These runs were for 4 cuts of its faces together."]}}